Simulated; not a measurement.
{"formula": "SrMg8Rh4", "space_group": "I4/mmm", "property": "optical response and colour of a metal", "method": {"name": "r²SCAN", "program": "dft", "known_error": "In our tests on 21 metals, its reflectance near 633 nm missed the measured one by 4 percentage points in the median, but by 19 to 28 in copper, TiN and AuAl₂, and in an earlier test by 38 in VN."}, "notes": ["The spectrum is that of independent particles, without local fields or spin–orbit coupling. The free electrons' damping isn't calculated, but taken as 0.1 eV. The transitions between bands are smeared by 0.1 eV, and their lifetimes, which would smooth peaks and dips, are left out.", "A reflectance is a flat surface's at normal incidence, and the colour is that of its mirror reflection in daylight. They and ε are means over polarisations. The film is free-standing and has that mean ε, and the sunlight is AM1.5G. The sphere is far smaller than the wavelength, and a value for a range is a mean over photon energy. The dip is the lowest clear local minimum from 390 to 750 nm, and its place is only rough.", "The lowest plasmon is taken as the first energy at which ε₁ rises through zero with an ε₂ under 2, or under 5 if that zero is sharp. The strongest peak of energy loss can lie far higher. Over 8 eV ε₁ often grazes zero, so the plasmon can be many eV wide, and another zero could have counted. Its energy hasn't been tested against measurement."], "structure": {"cell": {"a": 9.204, "c": 5.784}, "sites": [["Sr", "2a", 0, 0, 0], ["Mg", "8i", 0.3316, 0, 0], ["Mg", "8j", 0.2719, 0.5, 0], ["Rh", "8f", 0.25, 0.25, 0.25]], "relaxed_in": "r²SCAN", "starting_structure": "a calculated one from the Alexandria database"}, "values": {"unscreened_plasma_energy_of_free_electrons_eV": 4.45, "least_unscreened_plasma_energy_over_polarisations_eV": 3.47, "polarisation_of_plasmon_and_onset": "across c", "lowest_plasmon_eV": 10.89, "interband_onset_eV": null, "reflectance_percent": {"450 nm": 47, "550 nm": 55, "633 nm": 57, "650 nm": 57}, "permittivity_at_633_nm": {"ε1": -5.1, "ε2": 13}, "dip_in_reflectance": {"wavelength_nm": 430, "reflectance_percent": 46}, "interband_ε2": {"0.5 eV": 62, "0.75 eV": 38, "1 eV": 24, "1.25 eV": 20, "1.5 eV": 15, "2 eV": 13, "3 eV": 12, "5 eV": 3.4}, "plasmonic_quality_−ε1/ε2_at_633_nm": 0.38, "colour_CIELAB": {"L*": 79, "a*": -1, "b*": 7, "C*": 7}, "sunlight_absorbed_by_an_opaque_piece_percent": 38, "daylight_through_a_10_nm_film_percent": 34, "width_of_hyperbolic_range_eV": 0.0, "absorption_of_a_small_sphere_in_water_um2_per_um3": {"400 to 700 nm": 22, "700 to 1350 nm": 6.5}, "mean_interband_ε2_from_800_to_2500_nm": 29}, "ground_state": {"method": "r²SCAN", "program": "dft", "energy_above_hull_meV_per_atom": 63, "magnetic_order": "none"}, "notes_on_the_results": {"notes": ["The free electrons' plasma energy is 4.45 eV (4.9 across c and 3.5 along c). The plasmon is given for light polarised across c, where the crystal conducts best. That polarisation's ε₁ first rises through zero at 7.91 eV, but with an ε₂ of 2.1 that is too damped to count as a plasmon. With such a loss a zero counts only if its width is under a fifth of its energy, and this one's width is more than that energy. The lowest zero that is sharp, or has little loss, is the plasmon at 10.89 eV.", "For light polarised across c, the ε₂ of the transitions between bands is already over 1 at 0.3 eV, the lowest energy that is looked at, so no onset is given. A clear window, in which it stays under 1 just above the plasmon, is looked for only where the plasmon lies under 5 eV.", "At 633 nm, by axis, ε is −8.2 + 13i across c and 1.1 + 14i along c. Depending on the polarisation, it reflects 62% across c and 46% along c, a contrast of 16 points.", "The absorption of a small sphere of it in water has no strong, clear peak between 0.5 and 5 eV, but rises to 142 μm² per μm³ by 5 eV. The sphere's plasmon needs ε₁ near −3.5 and a small ε₂.", "From 1.57 eV to 2.25 eV, ε₁ is negative for one polarisation and positive for another, and that is the widest of several such stretches. But to count as hyperbolic it has to be larger in size than ε₂ in both, and no such range is 0.05 eV wide. Within that stretch it comes nearest at 2.08 eV, where ε is −7.5 + 12i across c and 1.9 + 14i along c."]}, "run_times": {"this_property": ["r²SCAN single point with independent-particle optics (13 atoms, 256 k-points, 128-point k-mesh for the optics, 177 bands, k·p interpolation between the k-points): 1.9 min on 4 vCPUs (AMD EPYC)."]}}